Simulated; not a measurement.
{"formula": "RbMnBr3", "space_group": "P6_3cm", "property": "electric field gradients and quadrupole couplings", "method": {"name": "r²SCAN+U+rVV10 (U = 1.7 eV on Mn)", "program": "dft", "known_error": "In our tests on 74 crystals, none a known magnet or with a U, 83 quadrupole couplings lay typically 10% from the measured ones, but small ones can be far off, and in four salts with nearly degenerate d orbitals Fe's Mössbauer splittings were mostly 1.6 to 3 times too large."}, "notes": ["The gradients are for atoms at rest. Vzz is the tensor's principal value of largest size. A coupling is the size of eQVzz/h, for the isotope's tabulated quadrupole moment Q (Stone, IAEA, INDC(NDS)-0833, 2021). A site's number counts its element's sites in the structure's order.", "The gradients are those of the magnetic state, whose order, uneven filling of the orbitals or slight distortion can give a site a gradient or an asymmetry that the structure's symmetry forbids. Where it makes a site's atoms differ, the largest is given. An NQR line leaves out the hyperfine field of that order, which would split it.", "The remaining notes are on the crystal's structure and ground state.", "In our tests on five chlorides and bromides, the gap in r²SCAN with a U was up to 1.5 eV too narrow.", "r²SCAN+U+rVV10 can choose the wrong magnetic order, or give one to a crystal that really has none."], "structure": {"cell": {"a": 12.806, "c": 6.483}, "sites": [["Rb", "6c", 0.3354, 0, 0], ["Mn", "2a", 0, 0, 0.1787], ["Mn", "4b", "1/3", "2/3", 0.2949], ["Br", "6c", 0.1668, 0, 0.4264], ["Br", "12d", 0.1673, 0.499, 0.5464]], "relaxed_in": "r²SCAN+U+rVV10 (U = 1.7 eV on Mn)", "starting_structure": "a calculated one from the Open Quantum Materials Database"}, "values": {"sites": {"Rb": {"Vzz_1e21_V_per_m2": 1.53, "asymmetry": 0.29, "isotope": "87Rb", "quadrupole_coupling_size_MHz": 4.95, "highest_NQR_line_MHz": 2.51}, "Mn1": {"Vzz_1e21_V_per_m2": -0.36, "asymmetry": 0.0, "isotope": "55Mn", "quadrupole_coupling_size_MHz": 2.9, "highest_NQR_line_MHz": 0.869}, "Mn2": {"Vzz_1e21_V_per_m2": -0.41, "asymmetry": 0.0, "isotope": "55Mn", "quadrupole_coupling_size_MHz": 3.31, "highest_NQR_line_MHz": 0.992}, "Br1": {"Vzz_1e21_V_per_m2": -11.0, "asymmetry": 0.53, "Vzz_axis": "at right angles to c", "isotope": "79Br", "quadrupole_coupling_size_MHz": 82.3, "highest_NQR_line_MHz": 43.0}, "Br2": {"Vzz_1e21_V_per_m2": -11.1, "asymmetry": 0.45, "Vzz_axis": "at right angles to c", "isotope": "79Br", "quadrupole_coupling_size_MHz": 83.2, "highest_NQR_line_MHz": 42.9}}}, "ground_state": {"method": "r²SCAN+U+rVV10", "program": "dft", "energy_above_hull_meV_per_atom": 0, "magnetic_order": "antiferromagnetic"}, "notes_on_the_results": {"notes": ["By Löwdin's projections, Br1's p orbital along the axis of Vzz holds 1.94 electrons, and the two across it 1.85 each on average; Br2's p orbital along the axis of Vzz holds 1.94 electrons, and the two across it 1.85 each on average. These counts move charge from anions to cations, so they compare only between sites with like neighbours, and to about 0.03 electron. In our tests an imbalance of under 0.2 electron followed the gradient poorly."]}, "run_times": {"this_property": ["r²SCAN+U+rVV10 single point with electric field gradients (30 atoms, 54 k-points, spin-polarised): 1.7 min on 16 vCPUs (AMD EPYC).", "r²SCAN+U+rVV10 single point (30 atoms, 54 k-points, spin-polarised): 2.0 min on 16 vCPUs (AMD EPYC).", "Together these used 59 vCPU-minutes."]}}